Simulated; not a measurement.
{"formula": "TaVO4", "space_group": "P2/c", "property": "band gap and magnetic moments under pressure", "method": {"name": "r²SCAN+U (U = 1 eV on V), from cells of slightly less and more volume with the shape and atoms relaxed, at 0 K", "program": "dft", "known_error": "In our tests of r²SCAN on nine mostly stiff crystals without moments, the gap's dE/d ln V was on average 1.0 eV from the measured one and its dE/dP 7 meV per GPa, though a soft crystal's error per GPa can be many times that, and those tests say nothing of a magnet's slopes."}, "notes": ["The slopes leave out spin–orbit coupling, which can change them.", "The remaining notes are on the crystal's structure and ground state.", "In our tests on oxides, the gap in r²SCAN with a U missed measured ones by 0.5 eV on average, and was about as often too wide as too narrow.", "r²SCAN+U can choose the wrong magnetic order, or give one to a crystal that really has none."], "caution": "Some of these results are doubtful; see the notes after them.", "values": {"gap_slope_with_pressure_meV_per_GPa": -8.4, "gap_slope_with_log_volume_eV": 1.83, "least_direct_gap_slope_with_log_volume_eV": null, "log_moment_slope_with_log_volume": 0.28, "hydrostatic_bulk_modulus_GPa": 219}, "structure": {"cell": {"a": 4.642, "b": 5.591, "c": 5.062, "beta": 91.29}, "sites": [["Ta", "2e", 0, 0.1758, 0.25], ["V", "2f", 0.5, 0.6532, 0.25], ["O", "4g", 0.224, 0.1158, 0.5813], ["O", "4g", 0.2688, 0.3832, 0.091]], "relaxed_in": "r²SCAN+U (U = 1 eV on V)", "starting_structure": "a calculated one from the Alexandria database"}, "ground_state": {"method": "r²SCAN+U", "program": "dft", "energy_above_hull_meV_per_atom": 0, "band_gap_eV": 1.52, "band_gap_with_spin_orbit_eV": 1.52, "magnetic_order": "antiferromagnetic"}, "notes_on_the_results": {"notes": ["With 2% less and more volume (steps of 0.02 in ln V), and the shape and atoms relaxed, in the same magnetic order, the pressure changes by +4.55 and −4.21 GPa, which is a bulk modulus of 219 GPa. Each 1% of volume changes a by 0.34%, b by 0.32% and c by 0.34%, and the angles too.", "The r²SCAN+U gap changes by −40 meV when squeezed and by +34 meV when stretched, so dE/d ln V is 1.83 eV and dE/dP is −8.4 meV per GPa.", "The least direct gap changes by −55 meV when squeezed and by +15 meV when stretched. Those make no single slope. The squeezed side alone gives a dE/d ln V of 2.73 eV and the stretched side 0.73, and neither counts as a result.", "The integral of the spin density's size, which is 0.35 μB per atom, changes by −0.55% when squeezed and by +0.55% when stretched, so d ln m/d ln V is 0.28."]}, "run_times": {"this_property": ["r²SCAN+U relaxation in a fixed cell, 7 runs (24 atoms, 150 k-points, spin-polarised): from 29 s (1 step) to 97 s (6 steps) on 16 vCPUs (AMD EPYC), summing to 8.9 min.", "r²SCAN+U single point with band energies, 3 runs (24 atoms, 150 k-points, bands at 44 k-points, spin-polarised): 28 to 32 s each on 16 vCPUs (AMD EPYC), summing to 89 s.", "Together these used 2.8 vCPU-hours."]}}